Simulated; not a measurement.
{"formula": "Mg2Si2As3P", "space_group": "C2", "property": "surface energy and band edges", "of": {"face": "(1 1 0)", "terminations": ["half a plane of As, with Mg at 0.67 Å beneath it as cut", "half a plane of As, with Mg at 0.58 Å beneath it as cut"]}, "method": {"name": "r²SCAN on a slab, with HSE06 for the band edges that are marked so", "program": "dft", "known_error": "In our tests on ten faces, ionisation energies were on average 0.4 eV off in HSE06 and 0.8 in r²SCAN, and up to 1.1 and 1.7 too low (MgO), and seven faces' affinities 0.3 and 0.4 eV off on average, and up to 0.9 and 1.2; the surface energy is untested."}, "notes": ["The cut leaves half of one plane on each side, and a face that ends in a whole plane can have very different values.", "The cut breaks 5.7 Mg–As (2.61 to 2.63 Å), 2.8 Mg–P (2.55 Å) and 2.8 Si–As (2.35 to 2.36 Å) bonds per nm², for the two new faces together.", "The slab's two sides differ, so its energy and stress are their means, and any pair of numbers is in the order of the terminations.", "The slab is bare and stoichiometric. A learned potential (PET-OMat) chose its cut and starting positions, from which r²SCAN relaxed it, with its middle held. A reconstruction may have been missed.", "The remaining notes are on the crystal's structure and ground state.", "The gap in r²SCAN is typically 20 to 30% too narrow, by our tests."], "caution": "Some of these results are doubtful; see the notes after them.", "structure": {"cell": {"a": 12.021, "b": 5.885, "c": 5.848, "beta": 118.53}, "sites": [["Mg", "4c", 0.1212, 0, 0.8647], ["Si", "4c", 0.123, 0.4879, 0.3784], ["As", "2a", 0, 0.7034, 0], ["As", "4c", 0.2501, 0.7409, 0.7149], ["P", "2b", 0, 0.2853, 0.5]], "relaxed_in": "r²SCAN", "starting_structure": "a calculated one from the Open Quantum Materials Database", "slab": {"atoms": 64, "thickness_A": 20.6, "surface_cell": {"a": 6.69, "b": 10.7, "gamma": 99.0}}}, "values": {"mean_surface_energy_J_per_m2": 0.92, "ionisation_energy_eV": [4.98, 4.79], "electron_affinity_eV": [3.45, 3.26], "ionisation_energy_hse06_eV": [5.18, 4.99], "electron_affinity_hse06_eV": [3.34, 3.15], "mean_tensile_surface_stress_averaged_over_directions_N_per_m": 2.4, "outer_atoms_move_out_from_slab_middle_A": [{"As": -0.32}, {"As": -0.27}]}, "ground_state": {"method": "r²SCAN", "program": "dft", "energy_above_hull_meV_per_atom": 2, "magnetic_order": "none"}, "notes_on_the_results": {"notes": ["Relaxing forms new As–P bonds of 2.47 Å.", "It moves As atoms by up to 1.2 Å, so the values are of a face that has rearranged, and may no longer end as it was cut.", "Another cut of this face, which the learned potential puts about as low or lower, wasn't calculated to the end or failed a check."]}, "run_times": {"this_property": ["The learned potential PET-OMat, first guess at the structure, which DFT may not use (8 atoms): 10 s on 4 vCPUs (AMD EPYC).", "The learned potential PET-OMat, screening and relaxations of candidate slabs, 4 runs (at most 128 atoms): from 51 s (1 face) to 5.9 min (15 faces) on 16 vCPUs (AMD EPYC), summing to 8.8 min.", "r²SCAN relaxation in a fixed cell, 6 runs (cell with vacuum): from 35 s (48 atoms, 6 k-points, 5 steps) to 1.9 min (72 atoms, 8 k-points, 6 steps) on 16 vCPUs (AMD EPYC), summing to 6.1 min.", "r²SCAN single point, 19 runs: from 14 s (16 atoms, 105 k-points) to 3.4 min (64 atoms, 54 k-points, cell with vacuum) on 16 vCPUs (AMD EPYC), summing to 17 min.", "r²SCAN single point, 4 runs: from 9 s (8 atoms, 60 k-points) to 22 s (8 atoms, 180 k-points) on 4 vCPUs (AMD EPYC), summing to 57 s.", "r²SCAN single point with band energies, 3 runs (cell with vacuum): from 97 s (64 atoms, 6 k-points, bands at 17 k-points) to 2.2 min (72 atoms, 10 k-points, bands at 18 k-points) on 16 vCPUs (AMD EPYC), summing to 5.6 min.", "r²SCAN single point with band energies, 2 runs (8 atoms, bands at 1 k-point): 10 s (42 k-points) and 11 s (60 k-points) on 4 vCPUs (AMD EPYC).", "HSE06 single point with band energies (8 atoms, 60 k-points, bands at 4 k-points): 22 s on 16 vCPUs (AMD EPYC).", "HSE06 single point, 3 runs (48 atoms, cell with vacuum): from 10 min (4 k-points) to 1.8 h (6 k-points) on 16 vCPUs (AMD EPYC), summing to 3.7 h.", "Together these used 69 vCPU-hours.", "These runs were for 5 cuts of its faces together."]}}